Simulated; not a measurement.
{"formula": "C3H16F7N", "space_group": "P6_3", "property": "band gap under pressure", "method": {"name": "r²SCAN+rVV10, from cells of slightly less and more volume with the shape and atoms relaxed, at 0 K", "program": "dft", "known_error": "In our tests of r²SCAN on nine mostly stiff crystals without moments, the gap's dE/d ln V was on average 1.0 eV from the measured one and its dE/dP 7 meV per GPa, though a soft crystal's error per GPa can be many times that."}, "notes": ["Its molecules, chains or layers are only weakly bound to one another, so the modulus, and any slope per GPa, is rough.", "The remaining notes are on the crystal's structure and ground state.", "In a crystal of molecules, the gap in r²SCAN+rVV10 was typically 35 to 45% narrower than by G₀W₀ in our tests."], "caution": "Some of these results are doubtful; see the notes after them.", "structure": {"cell": {"a": 9.689, "c": 5.627}, "sites": [["C", "6c", 0.1717, 0.5432, 0], ["H", "2b", "1/3", "2/3", 0.7379], ["H", "6c", 0.0101, 0.1378, 0.4197], ["H", "6c", 0.0853, 0.5696, 0.9214], ["H", "6c", 0.1508, 0.4272, 0.9426], ["H", "6c", 0.1684, 0.5486, 0.1927], ["H", "6c", 0.1903, 0.815, 0.5045], ["N", "2b", "1/3", "2/3", 0.92], ["F", "2a", 0, 0, 0.3419], ["F", "6c", 0.0164, 0.2386, 0.476], ["F", "6c", 0.1753, 0.7102, 0.5251]], "relaxed_in": "r²SCAN+rVV10", "starting_structure": "a calculated one from the Materials Project"}, "values": {"gap_slope_with_pressure_meV_per_GPa": -70.0, "gap_slope_with_log_volume_eV": 0.85, "least_direct_gap_slope_with_log_volume_eV": 0.89, "hydrostatic_bulk_modulus_GPa": 12.2}, "ground_state": {"method": "r²SCAN+rVV10", "program": "dft", "energy_above_hull_meV_per_atom": 53, "band_gap_eV": 8.14, "magnetic_order": "none"}, "notes_on_the_results": {"notes": ["With 2% less and more volume (steps of 0.02 in ln V), and the shape and atoms relaxed, the pressure changes by +0.26 and −0.23 GPa, which is a bulk modulus of 12.2 GPa. Each 1% of volume changes a by 0.29% and c by 0.42%.", "The r²SCAN+rVV10 gap changes by −17 meV when squeezed and by +17 meV when stretched, so dE/d ln V is 0.85 eV and dE/dP is −70.0 meV per GPa.", "The least direct gap changes by −18 meV when squeezed and by +18 meV when stretched, so its dE/d ln V is 0.89 eV and its dE/dP is −73.4 meV per GPa.", "Its elastic constants didn't settle whether the structure is mechanically stable, and these results are for it with its symmetry kept.", "A slope of under 1 eV in the volume is within the method's error, so even its sign is unsure.", "The remaining notes are on the crystal's structure and ground state.", "The crystal's relaxation moved far from the starting structure."]}, "run_times": {"this_property": ["r²SCAN+rVV10 relaxation in a fixed cell, 5 runs (54 atoms, 112 k-points): from 12 s (1 step) to 36 s (7 steps) on 16 vCPUs (AMD EPYC), summing to 1.9 min.", "r²SCAN+rVV10 single point with band energies, 3 runs (54 atoms, 36 k-points): from 13 s (bands at 30 k-points) to 44 s (bands at 33 k-points) on 16 vCPUs, summing to 72 s.", "Together these used 49 vCPU-minutes."]}}